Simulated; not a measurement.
{"step": "MoO2Cl2* + SiCl3* → MoO2Cl* + SiCl4*", "face": "hexagonal MoSi₂(10-11)", "about": "Part of a network of reactions for the thermal atomic layer deposition of MoSi2 on itself. The slab was cut from the crystal at rev-vdW-DF2's lattice (a = 4.612, c = 6.600 Å), and is 6.8 Å thick, with its lowest 45% of atoms held and Si outermost. In rev-vdW-DF2 it had the lowest surface energy, by only 0.7%, of 24 endings of 6 low-index faces that aren't polar, each in its smallest cell, at chemical potentials midway between those of the film's equilibria with its two neighbouring solids. In rev-vdW-DF2's tests of this slab with Cl, CO and an adatom, a finer k-mesh than the energies' moved an energy of adsorption by up to 0.02 eV (1.5%), a wider cell (where the site was the same) by 0.02 eV (1.3%), and more held layers by 0.03 eV (2.0%), where the percentages are of those energies' mean size. The solid MoSi2 of a cycle's reactions is the usual form, against which this one's static energy is +0.028 eV an atom in rev-vdW-DF2. The film is taken to be this form of the crystal, though it may grow in another, or be amorphous.", "method": "Plane-wave PAW DFT in our DFT code. rev-vdW-DF2 made the structures and vibrations, from starts that learned potentials proposed, and r²SCAN+rVV10, optB88-vdW and RPBE are single points on those structures. optB88-vdW is close kin to rev-vdW-DF2, so their agreement shows little, and RPBE has no dispersion, so it binds large fragments too weakly. A star marks what is adsorbed. Each fragment is alone in its cell on a clean face, where a film that grows is crowded and rough. Energies are electronic, with no zero-point energy unless they say so. The slab is Mo18Si42, with its lowest 27 atoms held, in a cell of 1.07 nm² by 25 Å, with a dipole correction. Its k-mesh is 2×2 shifted for structures and 3×3 for energies, which are extrapolated from a Gaussian smearing of 0.2 eV. Each energy had a search for lower electronic states. rev-vdW-DF2's also tested for a magnet, and the other methods have spin only where it found one. Wavenumbers are with the slab held still, so by the reduced mass the stretch of a bond to one of its atoms is too low, by up to about half where that atom is much the lighter. Reactants and products are each at their lowest found, and apart, from runs that aren't among those timed here. For a metal complex that any cycle doses, a whole silane, H2, O2, O3 and N2O, that is only among the forms in which it lands from the gas. Atoms count as bonded within 1.22 times the sum of their covalent radii plus 0.1 Å, and hollows of different stacking aren't told apart.", "search": "The learned potential PET-MAD began 18 scans and 40 guesses with the bonds half made, and refined the lowest, which it also tried at 24 other places. Another learned potential climbed from 32 copies of the lowest tops. DFT tried 2 of the lowest paths, and a lower one may exist. Moves between sites and conformers are taken to be faster than the step. One calculator jumped between all these structures, which is the likely cause of any warning on its trajectory's energy.", "known_errors": ["Against 15 barriers of small molecules on Ru, Rh, Ir and NiAl, derived from measurements (three are those of functionals that match molecular beams, one of them RPBE), the mean absolute error was 0.41 eV (46% of the mean size) in rev-vdW-DF2, 0.50 (55%) in r²SCAN+rVV10, 0.35 (39%) in optB88-vdW and 0.16 (18%) in RPBE. On average rev-vdW-DF2 put the 7 from the gas 0.56 eV (77%) too low, the 5 splittings on the surface 0.29 eV (31%) too low and the 3 recombinations 0.28 eV (22%) too high. In rev-vdW-DF2, 29 differences between them of over 0.2 eV (0.87 on average) were 58% off, and 86% had the right sign. So rev-vdW-DF2 missed our pass mark (0.2 eV and 25%, with differences under 50% off and 85% right in sign). RPBE met it. Trends between faces are barely tested. No measured case had a halogen, a precursor or a large ligand, or was on Mo or a silicide.", "In all 26 whole reactions that were checked against tabulated enthalpies (of metal halides, carbonyls and RuO₄), all four methods put the way from the gaseous precursor to the film too far uphill, by a mean 1.6 to 1.9 eV a molecule (47% to 57% of the mean size). Their spread doesn't show this error, and how it's shared among the steps is unknown.", "A random 162 steps were searched again on PET-MAD alone, about three times as hard and from another seed. In rev-vdW-DF2 its top was over 0.1 eV lower (about 14% of a typical barrier) in 24, and that much higher in 11. Only 10 of the lower ones were converged saddles that lead to the products, and those were at most 0.5 eV lower.", "As a test of the program alone, VASP made r²SCAN+rVV10 single points on the same structures for 1099 steps of smaller fragments without spin. Its barriers differed from our DFT code's by a mean 0.004 eV (0.6% of their mean size), and by at most 0.03."], "outcome": "On the lowest proposed path DFT couldn't converge this step's saddle, so the barrier is only an estimate, which may be too high or too low. The top is no stationary point: DFT relaxed it with its reacting coordinates held where PET-MAD's path was highest, and with springs on any other bond within the adsorbate that was about to part. ", "reaction_energy_eV": {"rev-vdW-DF2": 0.31, "r²SCAN+rVV10": 0.34, "optB88-vdW": 0.26, "RPBE": -0.16, "range": "0.50 eV, 187% of their mean size (0.08 eV without RPBE)", "signs": "differ, but only by RPBE's"}, "in_rev-vdW-DF2": {"apart": {"MoO2Cl2*": "Mo to 2 Mo and 3 Si; Cl to 1 Si; O to 1 Mo and 1 Si; O to 1 Si", "SiCl3*": "Si to 1 Si", "MoO2Cl*": "Mo to 2 Mo and 3 Si; O to 1 Si; O to 1 Mo and 1 Si", "SiCl4*": "no bond to the slab"}, "at_the_top": {"bonds_to_the_slab_Å": {"Mo1–Si(s)": [2.37, 2.68], "Mo1–Mo(s)": [2.72, 2.73], "Cl3–Si(s)": [2.27], "O4–Si(s)": [1.7], "O4–Mo(s)": [2.19], "O5–Si(s)": [1.7], "O5–Mo(s)": [2.21], "Cl6–Si(s)": [2.26], "Si7–Si(s)": [2.4]}, "own_bonds_Å": {"Mo1–Cl2": 2.28, "Mo1–O4": 2.05, "Mo1–O5": 2.02, "Cl3–Si7": 2.58, "Cl6–Si7": 2.59, "Si7–Cl8": 2.06, "Si7–Cl9": 2.07}, "bader_charge_e": -3.2, "bader_charges_e": {"Mo1": 1.12, "Cl2": -0.49, "Cl3": -0.66, "O4": -1.35, "O5": -1.37, "Cl6": -0.69, "Si7": 1.66, "Cl8": -0.7, "Cl9": -0.71}, "work_function_eV": {"clean": 5.07, "with_it": 5.19}, "d_band_centre_of_the_bonded_atoms_when_clean_eV": -0.19, "largest_move_of_a_slab_atom_Å": 0.82, "wavenumbers_cm-1": "125i 37 52 62 71 76 86 98 118 130 144 154 166 168 212 233 238 257 296 326 352 377 424 508 544 604 651", "structure_Å": "Mo1 0.00 0.00 0.79; Cl2 0.78 0.89 2.75; Cl3 2.35 -2.51 2.05; O4 -1.94 0.65 0.59; O5 -0.79 -1.75 0.18; Cl6 7.48 -3.05 2.12; Si7 4.90 -2.82 2.25; Cl8 4.77 -4.20 3.77; Cl9 5.09 -0.92 3.04; Mo(s) 0.36 -1.21 -1.62; Mo(s) -1.00 1.67 -1.11; Si(s) 1.53 1.24 -0.53; Si(s) 2.28 -1.26 0.16; Si(s) -3.49 0.15 0.08; Si(s) 8.13 -2.65 0.00; Si(s) 4.62 -3.36 -0.07"}}, "notes": ["SiCl4* is taken as it lands from the gas, with no full bond from its Si to the slab. A form with one may be much lower, and may be the one in which it lands on another face.", "Past the top further bonds part, to give MoO2Cl* + SiCl3* + Cl*, so the path doesn't end at the equation's products, and any backward rate follows only from detailed balance."], "notes_on_the_results": {"doubts": ["The top moves an atom of the slab by 0.82 Å, so it doesn't simply lie on the face as that was cut."]}, "run_times": ["a search for a fragment's poses with the learned potential PET-MAD (65 atoms): 1,465 s on 16 vCPUs (Intel Xeon).", "a search for a step's saddles with the learned potential PET-MAD (69 atoms): 897 s on 16 vCPUs (Intel Xeon).", "rev-vdW-DF2 search for a saddle and its ends in our DFT code, with the learned potential PET-MAD choosing the steps, 2 runs (69 atoms): 289 to 2,631 s each on 16 vCPUs (AMD EPYC).", "rev-vdW-DF2 relaxation of a slab in our DFT code (60 atoms): 35 s on 16 vCPUs (Intel Xeon).", "rev-vdW-DF2 single point on a slab in our DFT code, with a search for lower electronic states, 3 runs (60 to 69 atoms): 21 to 159 s each on 16 vCPUs (AMD EPYC, Intel Xeon).", "r²SCAN+rVV10 single point on a slab in our DFT code, with a search for lower electronic states, 2 runs (60 to 69 atoms): 94 to 102 s each on 16 vCPUs (AMD EPYC, Intel Xeon).", "optB88-vdW single point on a slab in our DFT code, with a search for lower electronic states, 2 runs (60 to 69 atoms): 38 to 54 s each on 16 vCPUs (AMD EPYC, Intel Xeon).", "RPBE single point on a slab in our DFT code, with a search for lower electronic states, 2 runs (60 to 69 atoms): 31 to 33 s each on 16 vCPUs (AMD EPYC, Intel Xeon).", "searches for saddles and their ends with a learned potential, and not DFT (69 atoms): 26 s on one shared H100.", "rev-vdW-DF2 force constants of an adsorbate by finite differences in our DFT code, 2 runs (69 atoms): 278 to 544 s each on 16 vCPUs (AMD EPYC, Intel Xeon)."]}